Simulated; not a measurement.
{"formula": "NbFe6Al5", "space_group": "Immm", "property": "electric field gradients and quadrupole couplings", "method": {"name": "r²SCAN", "program": "dft", "known_error": "In our tests on 74 crystals, none a known magnet or with a U, 83 quadrupole couplings lay typically 10% from the measured ones, but small ones can be far off, and in four salts with nearly degenerate d orbitals Fe's Mössbauer splittings were mostly 1.6 to 3 times too large."}, "notes": ["The gradients are for atoms at rest. Vzz is the tensor's principal value of largest size. A coupling is the size of eQVzz/h, for the isotope's tabulated quadrupole moment Q (Stone, IAEA, INDC(NDS)-0833, 2021). A site's number counts its element's sites in the structure's order.", "The gradients are those of the magnetic state, whose order, uneven filling of the orbitals or slight distortion can give a site a gradient or an asymmetry that the structure's symmetry forbids. Where it makes a site's atoms differ, the largest is given. An NQR line leaves out the hyperfine field of that order, which would split it.", "The remaining notes are on the crystal's structure and ground state.", "r²SCAN puts the magnetic metals Cr, Fe and Co too low in energy beside many of their compounds, so one that has been made can seem unstable, most of all where that element is among its competing phases.", "r²SCAN can give a metal moments that are too large, or that the real one lacks, and can choose the wrong order."], "caution": "Some of these results are doubtful; see the notes after them.", "structure": {"cell": {"a": 4.233, "b": 5.739, "c": 12.652}, "sites": [["Nb", "2a", 0, 0, 0], ["Fe", "4h", 0, 0.2344, 0.5], ["Fe", "8l", 0, 0.2634, 0.1677], ["Al", "2d", 0.5, 0, 0.5], ["Al", "4i", 0, 0, 0.3287], ["Al", "4j", 0.5, 0, 0.162]], "relaxed_in": "r²SCAN", "starting_structure": "a calculated one from the Alexandria database"}, "values": {"sites": {"Nb": {"Vzz_1e21_V_per_m2": -2.63, "asymmetry": 0.57, "isotope": "93Nb", "quadrupole_coupling_size_MHz": 20.3, "highest_NQR_line_MHz": 3.3}, "Fe1": {"Vzz_1e21_V_per_m2": 2.56, "asymmetry": 0.98}, "Fe2": {"Vzz_1e21_V_per_m2": -2.35, "asymmetry": 0.11}, "Al1": {"Vzz_1e21_V_per_m2": -1.79, "asymmetry": 0.18, "Vzz_axis": "along b", "isotope": "27Al", "quadrupole_coupling_size_MHz": 6.33, "highest_NQR_line_MHz": 1.89}, "Al2": {"Vzz_1e21_V_per_m2": -0.67, "asymmetry": 0.63, "Vzz_axis": "along a", "isotope": "27Al", "quadrupole_coupling_size_MHz": 2.39, "highest_NQR_line_MHz": 0.671}, "Al3": {"Vzz_1e21_V_per_m2": 0.91, "asymmetry": 0.77, "Vzz_axis": "along b", "isotope": "27Al", "quadrupole_coupling_size_MHz": 3.22, "highest_NQR_line_MHz": 0.885}}}, "ground_state": {"method": "r²SCAN", "program": "dft", "energy_above_hull_meV_per_atom": 116, "magnetic_order": "antiferromagnetic"}, "notes_on_the_results": {"notes": ["By Löwdin's projections, Al1's p orbital along the axis of Vzz holds 0.97 electrons, and the two across it 0.81 each on average; Al2's p orbital along the axis of Vzz holds 0.85 electrons, and the two across it 0.82 each on average; Al3's p orbital along the axis of Vzz holds 0.80 electrons, and the two across it 0.89 each on average. These counts move charge from anions to cations, so they compare only between sites with like neighbours, and to about 0.03 electron. In our tests an imbalance of under 0.2 electron followed the gradient poorly.", "At Nb, Fe1 and Fe2, a coarser mesh of k-points may change the gradient by up to a quarter, or by 0.04 × 10²¹ V/m² where it is small.", "Where the asymmetry is near 1, Vzz's sign and axis say little."]}, "run_times": {"this_property": ["r²SCAN single point with electric field gradients, 2 runs (24 atoms, spin-polarised): 74 s (288 k-points) and 2.9 min (648 k-points) on 16 vCPUs (AMD EPYC).", "r²SCAN single point (24 atoms, 288 k-points, spin-polarised): 96 s on 16 vCPUs (AMD EPYC).", "Together these used 91 vCPU-minutes."]}}